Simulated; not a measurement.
{"material": "amorphous Ge₄₂As₂₈Se₃₀", "nominal_atomic_percent": {"As": 28.0, "Ge": 42.0, "Se": 30.0}, "how_its_cells_were_made": "A learned potential (a NEP) cooled 6 melts of about 100 atoms (starting temperature 1200 K) at 0.7 K/ps, under 0.3 GPa, and another, PET-MAD, annealed them. VASP, in r²SCAN+rVV10 without spin, then relaxed each glass's atoms and volume at 0 K. The melts were cooled under a load, which was chosen to bring six trial glasses near their measured densities. So fast a quench leaves more disorder than a real glass has, and the composition may really crystallise or unmix.", "cell": "Number 1 of 6. One cell's values scatter about the glass's.", "atoms_in_the_cell": {"As": 28, "Ge": 42, "Se": 30}, "structure": {"method": "A learned potential's quench, last relaxed in r²SCAN+rVV10 by our DFT code.", "cubic_cell_side_angstrom": 13.709, "positions_angstrom": {"As": [[6.58, 1.49, 2.25], [2.7, 3.17, 11.87], [11.06, 8.99, 7.19], [2.9, 7.68, 10.27], [8.35, 13.55, 13.36], [12.48, 12.7, 2.66], [5.16, 3.21, 6.97], [4.09, 7.01, 12.29], [6.96, 0.31, 5.75], [6.36, 11.08, 10.84], [4.8, 12.22, 0.43], [1.22, 12.19, 13.0], [3.25, 3.87, 3.27], [7.02, 1.52, 9.83], [6.77, 13.04, 3.5], [6.73, 12.88, 9.15], [0.38, 5.01, 9.65], [3.87, 8.69, 0.3], [4.49, 4.85, 1.38], [8.15, 11.23, 12.58], [10.55, 11.8, 1.42], [0.24, 10.39, 9.47], [0.81, 9.91, 0.12], [7.06, 11.05, 1.05], [11.97, 4.52, 1.62], [2.85, 4.71, 9.87], [12.69, 8.73, 10.86], [13.31, 2.89, 2.89]], "Ge": [[4.4, 1.7, 3.32], [3.43, 11.89, 11.8], [2.12, 1.05, 8.56], [8.78, 1.29, 11.46], [2.8, 5.11, 13.34], [2.58, 10.12, 10.21], [8.24, 4.71, 8.33], [10.39, 0.1, 10.05], [3.89, 7.08, 2.21], [10.37, 6.78, 6.47], [13.63, 12.36, 10.96], [2.07, 12.04, 3.55], [8.19, 2.35, 5.11], [13.29, 0.92, 1.38], [7.89, 9.59, 9.32], [0.32, 3.23, 11.34], [2.9, 3.31, 7.88], [6.01, 0.59, 13.63], [0.68, 6.96, 11.17], [1.63, 10.16, 6.71], [10.91, 9.59, 2.56], [7.36, 4.58, 4.46], [4.67, 1.19, 5.7], [9.25, 12.89, 3.25], [10.25, 8.25, 9.54], [2.15, 6.44, 5.68], [4.93, 4.65, 5.0], [5.21, 1.94, 11.5], [12.06, 9.84, 13.13], [9.0, 3.4, 12.8], [4.68, 11.62, 6.52], [9.31, 10.12, 5.89], [3.34, 13.57, 2.1], [0.31, 10.85, 2.33], [11.83, 3.73, 6.42], [6.54, 6.65, 11.71], [0.13, 1.03, 10.05], [2.85, 13.38, 6.65], [9.71, 1.65, 3.34], [9.69, 3.46, 1.61], [12.33, 3.56, 13.1], [6.26, 8.78, 0.96]], "Se": [[7.92, 7.77, 13.24], [11.16, 8.01, 0.81], [7.17, 9.88, 6.93], [10.61, 5.73, 8.62], [11.93, 1.31, 8.68], [9.05, 8.84, 3.87], [3.7, 0.16, 10.26], [5.87, 7.98, 3.2], [10.2, 12.28, 5.38], [6.81, 4.29, 12.14], [1.89, 1.34, 0.75], [9.04, 12.54, 8.55], [0.99, 13.47, 5.14], [4.45, 6.73, 6.1], [9.47, 2.8, 7.05], [3.4, 10.37, 4.69], [12.88, 9.45, 3.9], [6.76, 7.25, 9.45], [11.83, 1.92, 4.54], [7.95, 6.24, 6.21], [1.42, 4.14, 6.14], [11.49, 5.6, 4.81], [8.13, 5.19, 2.3], [0.76, 6.34, 13.54], [11.72, 1.23, 13.32], [11.31, 12.04, 11.36], [0.77, 7.78, 7.0], [10.66, 4.81, 11.87], [1.77, 7.04, 3.36], [3.8, 9.82, 8.06]]}}, "density": {"method": "The volume that VASP's r²SCAN+rVV10 gave after the learned potential's quench.", "known_error": "It was about 4% under the measured density in 32 chalcogenide glasses and films.", "g_per_cm3": 4.84}, "thermal_conductivity": {"method": "Calculated by the harmonic theory of Allen and Feldman, in r²SCAN+rVV10 without spin, by our plane-wave PAW DFT code. That relaxed the cell's atoms again at its volume, to 0.003 eV/Å, and found its force constants by perturbation theory, at 300 eV and Γ. They were interpolated to 4×4×4 wavevectors, with the long-ranged forces of the Born charges. A mode's diffusivity sums its couplings to the others by the heat flux, and we gave that sum's delta function a Gaussian's standard deviation of 0.5 meV, which is four spacings of the lower half of the modes. The modes have Bose–Einstein statistics, and the structure is frozen at every temperature. Anharmonicity, the long free paths of sound waves, any electrons' heat and a film's interfaces are left out.", "known_error": "It usually reads low, and it failed its check on changes. For about 35 chalcogenide glasses and films at room temperature, it gave a median of about 0.75 of the measured value, and 0.6 to 1.15 for eight in ten. Most bulk selenides read about 0.7, as did Ge₂Sb₂Te₅, the best-measured film, while one laboratory's films and two Te-rich glasses mostly read high. It followed the changes among bulk Ge–Ga–Se glasses, but among like tellurides it did worse than assuming none. Other temperatures are unchecked, and many such glasses soften or crystallise below 600 K.", "at_300_k_w_per_m_k": 0.208, "along_x_y_and_z_at_300_k_w_per_m_k": [0.193, 0.217, 0.213], "by_temperature_w_per_m_k": {"100 K": 0.181, "150 K": 0.196, "200 K": 0.202, "250 K": 0.206, "300 K": 0.208, "400 K": 0.21, "500 K": 0.211, "600 K": 0.211}}, "dielectric_response": {"method": "Perturbation theory in r²SCAN+rVV10 by our DFT code, on one shifted k-point, with the ions' part from the harmonic modes at Γ. One soft mode can dominate that part in a cell.", "known_error": "These weren't checked against measurements, and defect levels in a quenched cell's gap can inflate them. In 99 chalcogenide cells the electronic constant was a median 6% above that of a method in VASP, and the static one 9%. In this cell, the program warned that the k-points may be too few for this response.", "electronic_dielectric_constant": 14.4, "static_dielectric_constant": 20.5, "mean_born_charges_e": {"As": -0.46, "Ge": 1.64, "Se": -1.87}}, "run_times": ["r²SCAN+rVV10 relaxation, perturbation theory with a field and Allen–Feldman sums in our DFT code (100 atoms): 1,436 s on 16 vCPUs (AMD EPYC)."]}